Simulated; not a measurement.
{"title": "Neutral ligand's displacement, on β-Si₃N₄(0001) with 6.0 NH₂ and 6.0 NH per nm²: a surface N displaces CO from Ru(dmbd)(CO)₃", "sort": "neutral ligand's displacement", "process": "Steps of this sort occur in a precursor's half-cycle of atomic layer deposition. These molecules and this surface are one of many combinations that were calculated for comparison, and need not be a working process.", "equation": "Ru(dmbd)(CO)₃ → Ru(dmbd)(CO)₂* + CO", "notation": "A star marks what is bound to the surface. dmbd is 2,3-dimethylbutadiene and CO is carbonyl.", "surface": "β-Si₃N₄(0001) with 6.0 NH₂ and 6.0 NH per nm²", "molecules": ["Ru(dmbd)(CO)₃, tricarbonyl(2,3-dimethylbutadiene)ruthenium", "CO, carbon monoxide"], "series": [{"series": "on several surfaces: a surface X displaces CO from Ru(dmbd)(CO)₃", "what_changes": "the surface", "here": "β-Si₃N₄(0001) with 6.0 NH₂ and 6.0 NH per nm²"}, {"series": "on β-Si₃N₄(0001) with 6.0 NH₂ and 6.0 NH per nm²: a surface N displaces CO from a precursor of Ru", "what_changes": "the rest of the precursor", "here": "Ru(dmbd)(CO)₃"}], "method": {"slab": "The slab was cut from the bulk crystal, with five atomic planes. Its lowest layers are held at the bulk's places, and their cut bonds are capped with H. Its top was annealed with the learned potential PET-MAD-S 1.6, and r²SCAN+rVV10 then chose among several forms. The cell has r²SCAN+rVV10's own lattice constants. The crystal's own narrow channels run straight through the slab, to its held back. For this record DFT relaxed all but the 60 held atoms of the slab's 159 (Si₄₅N₆₉H₄₅), in a periodic cell of 13.16 by 13.16 Å at 120° (1.50 nm²) that is 27.5 Å high.", "dft": "Plane-wave PAW DFT in our DFT code, with a cutoff of 540 eV (around which the plane waves fade out), the Γ point alone, Gaussian smearing of 0.01 eV and a dipole correction. Each gas is one molecule in a box, at the same cutoff. Structures were converged on r²SCAN+rVV10's own forces, to 0.03 eV/Å unless a doubt says otherwise, by our optimiser, in which a learned potential only chooses the next point. Each energy is then a single point with a search for lower electronic states, magnetic ones included. The values in HSE06-D3(BJ), rev-vdW-DF2, RPBE and ωB97M-V are such single points on r²SCAN+rVV10's structures, and not those methods' own minima or saddles. RPBE has no dispersion term, so can put a state that dispersion binds, as it does a large adsorbed molecule, far too high.", "search": "Paths were searched with the potential PET-MAD (PET-MAD-S 1.6, learned from r²SCAN without spin), with D3(BJ) added. From 12 choices of reacting atoms it relaxed 224 poses with the bonds half made, tried to climb from 33 of them to saddles, and drove the bonds from 20 other starts, and found 27 paths, repeats included. The choices were of these sorts: at an NH₂ bonded to one Si; at an N atom bonded to three Si; at an NH bonded to two Si. A second learned potential made 189 further searches for saddles and relaxed 200 poses of the adsorbed gas. 5 of the lowest paths were then tried in DFT. Each saddle has a negative curvature in DFT, and was followed down on both sides. A lower path, or another reaction altogether, may exist. Any barrier between the gas and the path's start wasn't searched for in DFT.", "zero_point_terms": "They are harmonic, from the vibrations of 7 atoms at and around the reacting bonds, with all the others held. Each is for r²SCAN+rVV10's own states, and needn't suit a method whose value is between others. None is given for a value whose free molecule isn't wholly among those atoms.", "warnings": "The optimiser's points go through the program's interface for dynamics, which can warn of a trajectory's energy whenever the search jumps to an unrelated structure. A real change of electronic state at a given structure shows against its single point, and is then listed as a doubt."}, "known_errors": ["This sort of step hasn't been checked against measurements. Where 17 of our saddles' energies from the gas were set against experiments, mostly for small molecules on silicon and metals, r²SCAN+rVV10 was off by 0.38 eV on average (70% of their mean size), and too low in 16. On the same structures the error was 0.30 eV (55%) in rev-vdW-DF2, 0.28 eV (51%) in RPBE.", "In 97 random steps of this kind, searched with one potential, a second search with twice the tries found a path more than 0.1 eV lower, or one with no barrier, in 16, where barriers averaged 0.9 eV. Three slower ones hadn't ended, and neither search can find a mechanism that wasn't among its routes.", "On our structures, mostly of non-metals, VASP's single points repeated 133 of r²SCAN+rVV10's barriers to 0.008 eV on average (1% of their mean size), and 159 reaction energies to 0.012 eV (1%). A finer k-mesh moved such values by under 0.01 eV on average (under 1%), and by 0.17 eV at most.", "Energies are electronic ones, extrapolated to no smearing, with no zero-point, thermal or entropy terms and no spin–orbit coupling. They hold for this slab and coverage, and the slab's size wasn't varied for this case."], "reacting_bonds": {"site_and_mechanism": "at an NH₂ bonded to one Si", "bonds_to_form": ["Ru160–N134"], "bonds_to_break": ["Ru160–C177"]}, "outcome": "Three saddles were found on the path.", "values": [{"quantity": "barrier", "definition": "The energy of saddle 2 less that of the path's start. It's the path's largest rise from a minimum to a later saddle.", "eV": {"r²SCAN+rVV10": 1.59, "HSE06-D3(BJ)": 1.66, "rev-vdW-DF2": 1.58, "RPBE": 1.99, "ωB97M-V": 1.73}, "agreement": "The slab's 4 methods with dispersion span 0.15 eV, or 9% of r²SCAN+rVV10's value.", "zero_point_term_to_add_eV": {"r²SCAN+rVV10": -0.02}}, {"quantity": "saddle's energy from the gas", "definition": "The energy of saddle 2 less that of the reactants apart. It's negative where the saddle lies below the gas's level.", "eV": {"r²SCAN+rVV10": 1.0, "HSE06-D3(BJ)": 1.04, "rev-vdW-DF2": 1.1, "RPBE": 2.29, "ωB97M-V": 1.12}, "agreement": "The slab's 4 methods with dispersion agree on the sign, and span 0.12 eV, or 12% of r²SCAN+rVV10's value. RPBE, without dispersion, has the same sign as r²SCAN+rVV10."}, {"quantity": "reverse barrier", "definition": "The energy of saddle 2 less that of intermediate 2. It's the largest such rise on the way back from the path's end. In ωB97M-V, another of the path's saddles or minima gives a larger value, which is the one given.", "eV": {"r²SCAN+rVV10": 0.94, "HSE06-D3(BJ)": 1.08, "rev-vdW-DF2": 0.92, "RPBE": 1.06, "ωB97M-V": 1.11}, "agreement": "The slab's 4 methods with dispersion span 0.19 eV, or 20% of r²SCAN+rVV10's value.", "zero_point_term_to_add_eV": {"r²SCAN+rVV10": -0.06}}, {"quantity": "largest rise", "definition": "Each method's own largest rise from one state to a later one, between the reactants and the products, among the states that it calculated. In r²SCAN+rVV10 it's from the path's start to saddle 2.", "eV": {"r²SCAN+rVV10": 1.59, "HSE06-D3(BJ)": 1.66, "rev-vdW-DF2": 1.58, "RPBE": 2.29, "ωB97M-V": 1.73}, "agreement": "The slab's 4 methods with dispersion span 0.15 eV, or 9% of r²SCAN+rVV10's value.", "zero_point_term_to_add_eV": {"r²SCAN+rVV10": -0.02}}, {"quantity": "adsorption energy", "definition": "The energy of the path's start less that of the reactants apart. It's negative where the gas binds, before it reacts. Only places near the reacting sites were searched.", "eV": {"r²SCAN+rVV10": -0.59, "HSE06-D3(BJ)": -0.62, "rev-vdW-DF2": -0.49, "RPBE": 0.3, "ωB97M-V": -0.61}, "agreement": "The slab's 4 methods with dispersion agree on the sign, and span 0.13 eV, or 22% of r²SCAN+rVV10's value. RPBE, without dispersion, has the opposite sign to r²SCAN+rVV10."}, {"quantity": "reaction energy", "definition": "The energy of the products apart less that of the reactants apart. It's negative where the step releases energy. The surface after was relaxed from this path's end, and may not be in its lowest form.", "eV": {"r²SCAN+rVV10": 0.44, "HSE06-D3(BJ)": 0.33, "rev-vdW-DF2": 0.56, "RPBE": 1.55, "ωB97M-V": 0.15}, "agreement": "The slab's 4 methods with dispersion agree on the sign, and span 0.41 eV, or 93% of r²SCAN+rVV10's value. RPBE, without dispersion, has the same sign as r²SCAN+rVV10."}, {"quantity": "reaction energy before anything leaves", "definition": "The energy of the path's end less that of the reactants apart.", "eV": {"r²SCAN+rVV10": 0.26, "HSE06-D3(BJ)": 0.19, "rev-vdW-DF2": 0.45, "RPBE": 1.88, "ωB97M-V": 0.01}, "agreement": "The slab's 4 methods with dispersion agree on the sign, and span 0.44 eV, or 169% of r²SCAN+rVV10's value. RPBE, without dispersion, has the same sign as r²SCAN+rVV10."}, {"quantity": "desorption energy of what leaves", "definition": "The energy of the products apart less that of the path's end. It includes the surface's relaxation afterwards, and no barrier to it was searched for.", "eV": {"r²SCAN+rVV10": 0.18, "HSE06-D3(BJ)": 0.14, "rev-vdW-DF2": 0.12, "RPBE": -0.33, "ωB97M-V": 0.14}, "agreement": "The slab's 4 methods with dispersion agree on the sign, and span 0.06 eV, or 33% of r²SCAN+rVV10's value. RPBE, without dispersion, has the opposite sign to r²SCAN+rVV10.", "zero_point_term_to_add_eV": {"r²SCAN+rVV10": -0.04}}], "rate_constants": {"about": "log₁₀ of rates in s⁻¹ over one saddle at one site, by harmonic transition-state theory. Each takes its method's energies, and r²SCAN+rVV10's quantum vibrations of the atoms that the zero-point terms cover, with those under 50 cm⁻¹ raised to that. The spread is that of the methods with dispersion. It isn't the whole error, since tunnelling, other paths, anharmonic motion and the other atoms' entropy are left out. None is given where a barrier is too low for the theory, or from a molecule that the method binds by under 3kT. They haven't been checked against measurements, and aren't rates of growth or etching.", "tables": [{"of": "From the path's start over saddle 2. The molecule can desorb instead, so this doesn't rank gases by how readily they react.", "rates": [{"celsius": 100, "log10_per_second": {"r²SCAN+rVV10": -8.7, "HSE06-D3(BJ)": -9.6, "rev-vdW-DF2": -8.6, "RPBE": null, "ωB97M-V": -10.6}, "spread_in_decades": 2.0}, {"celsius": 200, "log10_per_second": {"r²SCAN+rVV10": -4.2, "HSE06-D3(BJ)": -4.9, "rev-vdW-DF2": -4.1, "RPBE": null, "ωB97M-V": -5.6}, "spread_in_decades": 1.5}, {"celsius": 300, "log10_per_second": {"r²SCAN+rVV10": -1.2, "HSE06-D3(BJ)": -1.8, "rev-vdW-DF2": -1.2, "RPBE": null, "ωB97M-V": -2.4}, "spread_in_decades": 1.2}, {"celsius": 400, "log10_per_second": {"r²SCAN+rVV10": 0.9, "HSE06-D3(BJ)": 0.3, "rev-vdW-DF2": 0.9, "RPBE": null, "ωB97M-V": -0.2}, "spread_in_decades": 1.1}]}, {"of": "Backwards from intermediate 2 over saddle 2. The molecule can desorb instead, so this doesn't rank gases by how readily they react. In ωB97M-V another saddle or minimum gives a larger rise, so there the step is probably slower.", "rates": [{"celsius": 100, "log10_per_second": {"r²SCAN+rVV10": 0.9, "HSE06-D3(BJ)": -1.0, "rev-vdW-DF2": 1.1, "RPBE": -0.8, "ωB97M-V": null}}, {"celsius": 200, "log10_per_second": {"r²SCAN+rVV10": 3.5, "HSE06-D3(BJ)": 2.0, "rev-vdW-DF2": 3.7, "RPBE": 2.2, "ωB97M-V": null}}, {"celsius": 300, "log10_per_second": {"r²SCAN+rVV10": 5.2, "HSE06-D3(BJ)": 4.0, "rev-vdW-DF2": 5.3, "RPBE": 4.1, "ωB97M-V": null}}, {"celsius": 400, "log10_per_second": {"r²SCAN+rVV10": 6.4, "HSE06-D3(BJ)": 5.4, "rev-vdW-DF2": 6.5, "RPBE": 5.5, "ωB97M-V": null}}]}]}, "notes": ["Where two minima follow each other on the path, the saddle between them wasn't located. They can differ in conformation or in bonding.", "A separate search over sites and conformers found no product of this equation alone that lies more than 0.05 eV below this path's."], "states": {"about": "All of these are r²SCAN+rVV10's, unless a key names another method. An atom's number is its place in the cell, and a bonded neighbour is any atom within about 1.3 times the sum of the covalent radii, which at a saddle can be a mere contact. Energies count from the surface before the step, with any arriving gas far away. An imaginary wavenumber is from DFT's curvature along a direction that the optimiser's model gave, so its size is a lower limit. Stiff vibrations are the harmonic ones above 1300 cm⁻¹, of the atoms around the reacting bonds alone. A slab's gap and edges are those of the whole thin slab at its k-points, surface states and underside included, so they aren't the material's own. Where a molecule has no bound empty level, its LUMO is a state of its box. The dipole is the whole cell's, and is positive where its positive end is on top.", "in_order": [{"state": "the surface before the step", "is": "a minimum", "stiff_vibrations_per_cm": [1534, 3525, 3625], "bonded_neighbours_Å": {"N134": "H140 1.01, H137 1.01, Si86 1.73"}, "bader_charges_e": {"N134": -1.57}, "gap_eV": {"r²SCAN+rVV10": 3.73, "HSE06-D3(BJ)": 4.21}, "band_edges_from_the_vacuum_eV": {"r²SCAN+rVV10": {"highest_filled": -4.25, "lowest_empty": -0.52}, "HSE06-D3(BJ)": {"highest_filled": -4.84, "lowest_empty": -0.63}}, "dipole_e_Å": 0.76}, {"state": "the arriving gas", "is": "a molecule of RuC₉H₁₀O₃", "lengths_Å": {"Ru160–C177": 1.91}, "stiff_vibrations_per_cm": [2051], "bonded_neighbours_Å": {"Ru160": "C179 1.91, C177 1.91, C181 1.91, C166 2.20, C161 2.20, C164 2.21, C162 2.21", "C177": "O178 1.15, Ru160 1.91"}, "bader_charges_e": {"Ru160": 0.87, "C177": 0.99}, "homo_lumo_gap_eV": {"r²SCAN+rVV10": 4.22, "HSE06-D3(BJ)": 5.02}}, {"state": "the path's start", "is": "a minimum", "energy_eV": -0.59, "lengths_Å": {"Ru160–N134": 4.49, "Ru160–C177": 1.91}, "stiff_vibrations_per_cm": [1532, 2035, 3522, 3625], "bonded_neighbours_Å": {"N134": "H140 1.01, H137 1.01, Si86 1.73", "Ru160": "C181 1.91, C177 1.91, C179 1.91, C166 2.20, C161 2.21, C164 2.22, C162 2.23", "C177": "O178 1.15, Ru160 1.91"}, "bader_charges_e": {"N134": -1.57, "Ru160": 0.86, "C177": 0.98, "sum over the atoms from the gas": -0.03}, "gap_eV": {"r²SCAN+rVV10": 2.75, "HSE06-D3(BJ)": 3.75}, "dipole_e_Å": 0.65}, {"state": "saddle 1", "is": "a saddle", "energy_eV": 0.92, "lengths_Å": {"Ru160–N134": 2.88, "Ru160–C177": 2.37}, "angles_deg": {"C177–Ru160–N134": 70}, "imaginary_wavenumber_per_cm": 95, "stiff_vibrations_per_cm": [1588, 1984, 3465, 3554], "bonded_neighbours_Å": {"N134": "H140 1.01, H137 1.02, Si86 1.74", "Ru160": "C179 1.87, C181 1.88, C166 2.11, C164 2.23, C161 2.23, C162 2.28, C177 2.37", "C177": "O178 1.15, Ru160 2.37"}, "bader_charges_e": {"N134": -1.54, "Ru160": 0.86, "C177": 1.0}, "gap_eV": {"r²SCAN+rVV10": 2.19, "HSE06-D3(BJ)": 3.14}, "dipole_e_Å": 0.69}, {"state": "intermediate 1", "is": "a minimum", "energy_eV": 0.26, "lengths_Å": {"Ru160–N134": 2.32, "Ru160–C177": 3.51}}, {"state": "saddle 2", "is": "a saddle", "energy_eV": 1.0, "lengths_Å": {"Ru160–N134": 2.32, "Ru160–C177": 2.33}, "angles_deg": {"C177–Ru160–N134": 80}, "imaginary_wavenumber_per_cm": 151, "stiff_vibrations_per_cm": [1592, 2033, 3426, 3493], "bonded_neighbours_Å": {"N134": "H140 1.02, H137 1.02, Si86 1.77, Ru160 2.32", "Ru160": "C181 1.83, C179 1.88, C166 2.13, C161 2.18, C177 2.33, N134 2.32", "C177": "O178 1.14, Ru160 2.33"}, "bader_charges_e": {"N134": -1.49, "Ru160": 0.97, "C177": 1.03}, "gap_eV": {"r²SCAN+rVV10": 1.95, "HSE06-D3(BJ)": 2.65}, "dipole_e_Å": 0.22, "other_bonds_since_the_reactants": "Ru160–C164 parted"}, {"state": "intermediate 2", "is": "a minimum", "energy_eV": 0.06, "lengths_Å": {"Ru160–N134": 2.27, "Ru160–C177": 1.92}, "stiff_vibrations_per_cm": [1598, 2042, 3376, 3483], "bonded_neighbours_Å": {"N134": "H140 1.02, H137 1.02, Si86 1.77, Ru160 2.27", "Ru160": "C179 1.90, C177 1.92, C181 1.92, C166 2.16, C161 2.18, N134 2.27", "C177": "O178 1.15, Ru160 1.92"}, "bader_charges_e": {"N134": -1.5, "Ru160": 0.98, "C177": 1.01}, "gap_eV": {"r²SCAN+rVV10": 2.95, "HSE06-D3(BJ)": 3.99}, "dipole_e_Å": -0.04, "other_bonds_since_the_reactants": "Ru160–C162 and Ru160–C164 parted"}, {"state": "intermediate 3", "is": "a minimum", "energy_eV": 0.07, "lengths_Å": {"Ru160–N134": 2.27, "Ru160–C177": 1.92}, "other_bonds_since_the_reactants": "Ru160–C162 and Ru160–C164 parted"}, {"state": "saddle 3", "is": "a saddle", "energy_eV": 1.0, "lengths_Å": {"Ru160–N134": 2.33, "Ru160–C177": 2.34}, "angles_deg": {"C177–Ru160–N134": 78}, "imaginary_wavenumber_per_cm": 121, "stiff_vibrations_per_cm": [1591, 2041, 3418, 3492], "bonded_neighbours_Å": {"N134": "H140 1.02, H137 1.02, Si86 1.77, Ru160 2.33", "Ru160": "C181 1.83, C179 1.88, C166 2.13, C161 2.18, C177 2.34, N134 2.33", "C177": "O178 1.14, Ru160 2.34"}, "bader_charges_e": {"N134": -1.49, "Ru160": 0.97, "C177": 1.04}, "gap_eV": {"r²SCAN+rVV10": 1.99, "HSE06-D3(BJ)": 2.7}, "dipole_e_Å": 0.22, "other_bonds_since_the_reactants": "Ru160–C164 parted"}, {"state": "the path's end", "is": "a minimum", "energy_eV": 0.26, "lengths_Å": {"Ru160–N134": 2.32, "Ru160–C177": 3.5}, "stiff_vibrations_per_cm": [1598, 2148, 3401, 3487], "bonded_neighbours_Å": {"N134": "H140 1.02, H137 1.02, Si86 1.78, Ru160 2.32", "Ru160": "C179 1.87, C181 1.87, C166 2.13, C161 2.20, C164 2.23, C162 2.24, N134 2.32", "C177": "O178 1.13"}, "bader_charges_e": {"N134": -1.5, "Ru160": 0.87, "C177": 1.17}, "gap_eV": {"r²SCAN+rVV10": 2.85, "HSE06-D3(BJ)": 3.93}, "dipole_e_Å": 0.32}, {"state": "the surface after the step", "is": "a minimum", "lengths_Å": {"Ru160–N134": 2.3}, "stiff_vibrations_per_cm": [1591, 3402, 3507], "bonded_neighbours_Å": {"N134": "H140 1.02, H137 1.02, Si86 1.78, Ru160 2.30", "Ru160": "C179 1.86, C181 1.87, C166 2.13, C164 2.20, C161 2.20, C162 2.23, N134 2.30"}, "bader_charges_e": {"N134": -1.48, "Ru160": 0.86}, "gap_eV": {"r²SCAN+rVV10": 3.51, "HSE06-D3(BJ)": 4.4}, "band_edges_from_the_vacuum_eV": {"r²SCAN+rVV10": {"highest_filled": -4.85, "lowest_empty": -1.34}, "HSE06-D3(BJ)": {"highest_filled": -5.43, "lowest_empty": -1.03}}, "dipole_e_Å": 0.26}, {"state": "the leaving gas", "is": "a molecule of CO", "stiff_vibrations_per_cm": [2196], "bonded_neighbours_Å": {"C177": "O178 1.13"}, "bader_charges_e": {"C177": 1.21}, "homo_lumo_gap_eV": {"r²SCAN+rVV10": 7.82, "HSE06-D3(BJ)": 9.19}}]}, "structures": {"about": "Positions in Å of the reacting groups and the atoms that hold them, with the vacuum along +z. The slab is periodic in its plane, so two bonded atoms may be printed a cell apart. The minima and saddles are r²SCAN+rVV10's.", "the path's start": "Si86 1.53 9.81 13.01; N134 2.08 8.97 14.41; H137 1.75 8.02 14.53; H140 2.00 9.50 15.27; Ru160 4.44 8.98 18.24; C161 4.17 7.61 16.52; C162 4.95 6.94 17.52; C163 6.32 6.42 17.20; C164 4.37 6.84 18.82; C165 5.07 6.21 19.98; C166 3.06 7.43 18.97; H167 4.67 7.83 15.58; H168 3.11 7.41 16.43; H169 6.27 5.34 17.02; H170 6.68 6.88 16.28; H171 7.04 6.59 18.00; H172 6.15 6.34 19.94; H173 4.87 5.13 19.98; H174 4.70 6.61 20.92; H175 2.67 7.49 19.98; H176 2.30 7.25 18.21; C177 6.00 9.86 17.59; O178 6.95 10.41 17.23; C179 4.73 9.64 20.01; O180 4.88 10.00 21.09; C181 3.15 10.24 17.62; O182 2.37 10.98 17.21", "saddle 1": "Si86 1.53 9.82 13.02; N134 1.87 8.97 14.50; H137 1.53 8.02 14.46; H140 2.84 8.94 14.79; Ru160 1.80 9.74 17.28; C161 1.18 7.59 17.46; C162 2.49 7.70 18.02; C163 3.60 6.87 17.44; C164 2.71 8.68 19.03; C165 4.02 8.92 19.71; C166 1.55 9.48 19.36; H167 1.08 6.98 16.58; H168 0.31 7.62 18.10; H169 3.58 5.88 17.91; H170 3.44 6.71 16.37; H171 4.59 7.29 17.58; H172 4.88 8.62 19.11; H173 4.06 8.36 20.65; H174 4.13 9.98 19.95; H175 1.73 10.33 20.01; H176 0.60 8.99 19.56; C177 4.03 9.75 16.48; O178 5.01 10.12 16.95; C179 2.29 11.52 17.53; O180 2.55 12.63 17.75; C181 0.02 10.17 16.84; O182 -1.12 10.38 16.80", "saddle 2": "Si86 1.54 9.84 13.01; N134 1.95 8.95 14.49; H137 1.51 8.03 14.42; H140 2.95 8.73 14.49; Ru160 1.67 9.56 16.71; C161 1.10 7.49 17.13; C162 2.30 7.32 17.98; C163 3.23 6.21 17.65; C164 2.54 8.31 18.90; C165 3.70 8.38 19.84; C166 1.61 9.46 18.83; H167 1.08 6.82 16.27; H168 0.15 7.45 17.67; H169 2.72 5.25 17.68; H170 3.59 6.35 16.62; H171 4.11 6.16 18.30; H172 4.34 7.50 19.80; H173 3.34 8.50 20.86; H174 4.31 9.26 19.62; H175 1.98 10.34 19.37; H176 0.59 9.24 19.18; C177 3.97 9.24 16.66; O178 4.98 9.51 17.13; C179 2.18 11.36 16.79; O180 2.38 12.48 17.01; C181 -0.10 10.02 16.70; O182 -1.20 10.33 16.83", "saddle 3": "Si86 1.53 9.84 13.01; N134 1.92 8.94 14.49; H137 1.50 8.02 14.40; H140 2.92 8.75 14.52; Ru160 1.52 9.53 16.70; C161 0.59 7.58 17.02; C162 1.70 7.19 17.92; C163 2.45 5.94 17.59; C164 2.05 8.10 18.88; C165 3.15 7.94 19.88; C166 1.32 9.39 18.81; H167 0.50 6.94 16.14; H168 -0.37 7.68 17.52; H169 2.80 6.01 16.56; H170 3.31 5.76 18.23; H171 1.79 5.07 17.65; H172 3.63 6.97 19.84; H173 2.75 8.09 20.89; H174 3.91 8.71 19.74; H175 1.80 10.18 19.40; H176 0.27 9.33 19.10; C177 3.76 8.85 16.78; O178 4.76 8.91 17.31; C179 2.26 11.25 16.84; O180 2.56 12.35 17.07; C181 -0.17 10.22 16.63; O182 -1.23 10.66 16.72", "the path's end": "Si86 1.51 9.84 13.04; N134 1.83 8.98 14.57; H137 1.54 8.01 14.43; H140 2.82 8.93 14.78; Ru160 1.03 9.62 16.65; C161 0.10 7.64 16.89; C162 1.43 7.57 17.43; C163 2.43 6.60 16.86; C164 1.77 8.51 18.43; C165 3.09 8.54 19.14; C166 0.73 9.47 18.75; H167 -0.10 7.03 16.02; H168 -0.74 7.74 17.57; H169 2.15 6.32 15.84; H170 3.45 6.99 16.83; H171 2.44 5.68 17.46; H172 3.88 8.02 18.61; H173 2.97 8.07 20.12; H174 3.41 9.57 19.32; H175 1.03 10.29 19.39; H176 -0.27 9.10 18.98; C177 4.51 9.58 16.32; O178 5.17 10.02 17.13; C179 2.04 11.18 16.84; O180 2.61 12.16 17.07; C181 -0.61 10.50 16.41; O182 -1.64 11.00 16.54"}, "run_times": ["search for the step's paths with the learned potential PET-MAD and D3(BJ) (182 atoms): 10,037 s on 16 vCPUs (Intel Xeon).", "first guesses at the step's saddles with the learned potential PET-MAD and D3(BJ) (182 atoms): 848 s on 16 vCPUs (Intel Xeon).", "searches for saddles and their ends with a learned potential, and not DFT, 3 runs (182 atoms): 38 to 211 s each on one shared H100.", "turning groups about their bonds, with no energies: 4 s on 4 vCPUs (AMD EPYC).", "relaxations with a learned potential, and not DFT, 2 runs (180 to 182 atoms): 40 to 105 s each on one shared H100.", "checks of the proposed structures with the learned potential PET-MAD and D3(BJ), 2 runs (182 atoms): 79 to 404 s each on 8 vCPUs (AMD EPYC).", "r²SCAN+rVV10 relaxation in our DFT code, with the learned potential PET-MAD choosing the steps, 10 runs (159 to 182 atoms): 39 to 407 s each on 16 vCPUs (AMD EPYC, Intel Xeon, Intel Xeon 6975P-C).", "r²SCAN+rVV10 single point in our DFT code, with a search for lower electronic states, 18 runs (159 to 182 atoms): 52 to 546 s each on 16 vCPUs (AMD EPYC, AMD EPYC 9755, Intel Xeon).", "r²SCAN+rVV10 relaxation of a molecule in our DFT code, with the learned potential PET-MAD choosing the steps (23 atoms): 62 s on 16 vCPUs (AMD EPYC).", "r²SCAN+rVV10 single point of a molecule in our DFT code, with a search for lower electronic states (23 atoms): 45 s on 16 vCPUs (AMD EPYC).", "r²SCAN+rVV10 search for saddles and their ends in our DFT code, with the learned potential PET-MAD choosing the steps, 3 runs (182 atoms): 1,738 to 6,963 s each on 16 vCPUs (AMD EPYC, Intel Xeon).", "search for the lowest product with the learned potential PET-MAD and D3(BJ) (182 atoms): 739 s on 16 vCPUs (Intel Xeon).", "r²SCAN+rVV10 relaxation of a molecule in our DFT code, with the learned potential PET-MAD choosing the steps (2 atoms): 47 s on 8 vCPUs (Intel Xeon).", "r²SCAN+rVV10 single point of a molecule in our DFT code, with a search for lower electronic states (2 atoms): 53 s on 8 vCPUs (Intel Xeon).", "rev-vdW-DF2 single point of a molecule in our DFT code, with a search for lower electronic states (23 atoms): 27 s on 16 vCPUs (AMD EPYC).", "RPBE single point of a molecule in our DFT code, with a search for lower electronic states (23 atoms): 22 s on 16 vCPUs (AMD EPYC).", "HSE06-D3(BJ) single point of a molecule in our DFT code, with a search for lower electronic states (23 atoms): 41 s on 16 vCPUs (AMD EPYC).", "ωB97M-V single point of a molecule in our DFT code, with a search for lower electronic states (23 atoms): 153 s on 16 vCPUs (AMD EPYC).", "rev-vdW-DF2 single point of a molecule in our DFT code, with a search for lower electronic states (2 atoms): 10 s on 8 vCPUs (AMD EPYC).", "RPBE single point of a molecule in our DFT code, with a search for lower electronic states (2 atoms): 5 s on 8 vCPUs (AMD EPYC).", "HSE06-D3(BJ) single point of a molecule in our DFT code, with a search for lower electronic states (2 atoms): 10 s on 8 vCPUs (AMD EPYC).", "ωB97M-V single point of a molecule in our DFT code, with a search for lower electronic states (2 atoms): 24 s on 8 vCPUs (AMD EPYC).", "rev-vdW-DF2 single point in our DFT code, with a search for lower electronic states, 2 runs (159 to 182 atoms): 57 to 59 s each on 16 vCPUs (AMD EPYC).", "RPBE single point in our DFT code, with a search for lower electronic states, 2 runs (159 to 182 atoms): 32 to 91 s each on 16 vCPUs (AMD EPYC, Intel Xeon).", "HSE06-D3(BJ) single point in our DFT code, with a search for lower electronic states (159 atoms): 16 s on one H200.", "ωB97M-V single point in our DFT code, with a search for lower electronic states (159 atoms): 24 s on one H200.", "rev-vdW-DF2 single points on 6 structures in our DFT code, with a search for lower electronic states (182 atoms): 813 s on 16 vCPUs (Intel Xeon).", "RPBE single points on 6 structures in our DFT code, with a search for lower electronic states (182 atoms): 321 s on 16 vCPUs (Intel Xeon).", "HSE06-D3(BJ) single points on 6 structures in our DFT code, with a search for lower electronic states (182 atoms): 3,303 s on 16 vCPUs (Intel Xeon).", "ωB97M-V single points on 6 structures in our DFT code, with a search for lower electronic states (182 atoms): 14,834 s on 16 vCPUs (Intel Xeon).", "r²SCAN+rVV10 force constants by finite differences in our DFT code, 9 runs (23 to 182 atoms): 107 to 954 s each on 16 vCPUs (AMD EPYC, Intel Xeon).", "r²SCAN+rVV10 force constants by finite differences in our DFT code (2 atoms): 25 s on 8 vCPUs (AMD EPYC).", "HSE06-D3(BJ) single point in our DFT code, with a search for lower electronic states (182 atoms): 17 s on one H100.", "ωB97M-V single point in our DFT code, with a search for lower electronic states (182 atoms): 42 s on one H100."]}